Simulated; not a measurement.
{"series": "the step H in the O vacancy + H on a nearby anion → the vacancy + H₂, in a cell of charge +2, at the O vacancy of amorphous SiO₂ in a stack of amorphous Al₂O₃ on amorphous SiO₂, by its depth at interface 1, amorphous Al₂O₃ under amorphous SiO₂", "what_changes": "its depth, and with it the local bonds and strain, which differ from site to site", "about": "These values are gathered from the members' own records, and the series may have further members that aren't given here. A pair of members is compared in the methods that have both. The methods disagree on it if two put it in opposite orders, each by more than any stated margin, and it's otherwise too close to tell if one is within that margin. Signs are counted likewise. A percentage is null where the mean size is within the margin. Agreement between methods doesn't show that they're right.", "quantities": [{"quantity": "the barrier from the start, in eV", "methods_and_checks": ["Plane-wave PAW DFT, with waves that fade out about a cutoff of 510 eV and end at 561, the one k-point (¼, ¼, ¼) and 0.01 eV of Gaussian smearing. A learned potential proposed each route, and r²SCAN and HSE06 each relaxed its ends and its elastic band, unless a member's note says otherwise. The other hybrids are single points on HSE06's path, and the other functionals on r²SCAN's. Each member has its own lowest route, so the partner atoms can differ, as well as what the series changes. A route has a start and an end. Each is this route's own local minimum, with the reactants or the products side by side, and their lowest form can lie well under it. Against 10 measured activation energies of H₂'s reaction with dangling bonds and of the H's loss, with zero-point terms, HSE06 was 0.35 eV off on average (16% of their size). That missed our marks, but beat predicting no change between like cases. The others' mean misses were: HISS 0.36 eV (17%), r²SCAN 0.39 eV (18%). At the Si and Ge of a channel, its barriers counted from H₂ in the gas were on average 0.33 eV too low (21%), and its energies to free an H atom 0.48 eV too high (18%). Some of the measured barriers count from H₂ dissolved in the oxide, which could move that first error by 0.1 eV (6%) either way. Those are all in Si, SiGe, SiC or SiO₂, and no other material's, passivant's or step's energy was checked."], "members": [{"member": "at a depth of -0.6 Å (O128, which was bonded to one Al and one Si)", "note": "In HSE06 and r²SCAN the end's H₂ is stretched, so it is bound to the site and not free.", "HSE06": 1.13, "HISS": 1.24, "r²SCAN": 0.94}, {"member": "at a depth of 0.5 Å (O196, which was bonded to one Al and one Si)", "note": "In HSE06 and r²SCAN the program warned that an end may lie above its minimum, which would make the barrier from it too low. In r²SCAN another route's end, with the products placed otherwise, lies 0.08 eV under this one's, so the barrier from there is that much higher.", "HSE06": 1.5, "HISS": 1.56, "r²SCAN": 1.48}], "agreement": {"margin": 0.05, "all methods": {"on_each_member's_sign": {"agree": 2, "disagree": 0}, "on_each_pair's_order": {"agree": 1, "disagree": 0}}, "HISS against HSE06": {"on_each_member's_sign": {"agree": 2, "disagree": 0}, "on_each_pair's_order": {"agree": 1, "disagree": 0}, "mean_difference": 0.085, "mean_absolute_difference_as_percent_of_the_mean_size": 6.5, "mean_absolute_difference_in_changes_between_members_as_percent_of_their_mean_size": 13.5}, "r²SCAN against HSE06": {"on_each_member's_sign": {"agree": 2, "disagree": 0}, "on_each_pair's_order": {"agree": 1, "disagree": 0}, "mean_difference": -0.105, "mean_absolute_difference_as_percent_of_the_mean_size": 8.0, "mean_absolute_difference_in_changes_between_members_as_percent_of_their_mean_size": 45.9}}}, {"quantity": "the reverse barrier, in eV", "methods_and_checks": ["Plane-wave PAW DFT, with waves that fade out about a cutoff of 510 eV and end at 561, the one k-point (¼, ¼, ¼) and 0.01 eV of Gaussian smearing. A learned potential proposed each route, and r²SCAN and HSE06 each relaxed its ends and its elastic band, unless a member's note says otherwise. The other hybrids are single points on HSE06's path, and the other functionals on r²SCAN's. Each member has its own lowest route, so the partner atoms can differ, as well as what the series changes. A route has a start and an end. Each is this route's own local minimum, with the reactants or the products side by side, and their lowest form can lie well under it. Against 10 measured activation energies of H₂'s reaction with dangling bonds and of the H's loss, with zero-point terms, HSE06 was 0.35 eV off on average (16% of their size). That missed our marks, but beat predicting no change between like cases. The others' mean misses were: HISS 0.36 eV (17%), r²SCAN 0.39 eV (18%). At the Si and Ge of a channel, its barriers counted from H₂ in the gas were on average 0.33 eV too low (21%), and its energies to free an H atom 0.48 eV too high (18%). Some of the measured barriers count from H₂ dissolved in the oxide, which could move that first error by 0.1 eV (6%) either way. Those are all in Si, SiGe, SiC or SiO₂, and no other material's, passivant's or step's energy was checked."], "members": [{"member": "at a depth of -0.6 Å (O128, which was bonded to one Al and one Si)", "note": "In HSE06 and r²SCAN the end's H₂ is stretched, so it is bound to the site and not free.", "HSE06": 0.19, "HISS": 0.24, "r²SCAN": 0.15}, {"member": "at a depth of 0.5 Å (O196, which was bonded to one Al and one Si)", "note": "In HSE06 and r²SCAN the program warned that an end may lie above its minimum, which would make the barrier from it too low. In r²SCAN another route's end, with the products placed otherwise, lies 0.08 eV under this one's, so the barrier from there is that much higher.", "HISS": 0.3}]}, {"quantity": "the reaction energy, in eV", "methods_and_checks": ["Plane-wave PAW DFT, with waves that fade out about a cutoff of 510 eV and end at 561, the one k-point (¼, ¼, ¼) and 0.01 eV of Gaussian smearing. A learned potential proposed each route, and r²SCAN and HSE06 each relaxed its ends and its elastic band, unless a member's note says otherwise. The other hybrids are single points on HSE06's path, and the other functionals on r²SCAN's. Each member has its own lowest route, so the partner atoms can differ, as well as what the series changes. A route has a start and an end. Each is this route's own local minimum, with the reactants or the products side by side, and their lowest form can lie well under it. Against 10 measured activation energies of H₂'s reaction with dangling bonds and of the H's loss, with zero-point terms, HSE06 was 0.35 eV off on average (16% of their size). That missed our marks, but beat predicting no change between like cases. The others' mean misses were: HISS 0.36 eV (17%), r²SCAN 0.39 eV (18%). At the Si and Ge of a channel, its barriers counted from H₂ in the gas were on average 0.33 eV too low (21%), and its energies to free an H atom 0.48 eV too high (18%). Some of the measured barriers count from H₂ dissolved in the oxide, which could move that first error by 0.1 eV (6%) either way. Those are all in Si, SiGe, SiC or SiO₂, and no other material's, passivant's or step's energy was checked."], "members": [{"member": "at a depth of -0.6 Å (O128, which was bonded to one Al and one Si)", "note": "In HSE06 and r²SCAN the end's H₂ is stretched, so it is bound to the site and not free.", "HSE06": 0.94, "HISS": 1.0, "r²SCAN": 0.79}, {"member": "at a depth of 0.5 Å (O196, which was bonded to one Al and one Si)", "note": "In HSE06 and r²SCAN the program warned that an end may lie above its minimum, which would make the barrier from it too low. In r²SCAN another route's end, with the products placed otherwise, lies 0.08 eV under this one's, so the barrier from there is that much higher."}]}]}